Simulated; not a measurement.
{"formula": "Al2PuCmO6", "space_group": "Cm", "property": "relaxed structure and formation energy", "method": {"name": "r²SCAN", "program": "dft", "known_error": "On compounds of Pa to Cm in our tests, with or without rVV10, it missed over 50 measured formation enthalpies by 0.07 to 0.08 eV per atom and 147 volumes by 2.2% on average."}, "notes": ["DFT took every step of the relaxation. No distortion of lower symmetry was looked for, except any that an order of spins or orbitals brings, so the crystal may be unstable against one.", "The values with spin–orbit coupling rest on a further run, with no atom moved and the spins started along c. All the others leave it out. With Pa to Cm we haven't tested the coupling's effect on the formation energy against measurement, and it can differ much between functionals and between programs.", "The hull is built from a list of measured and predicted phases of these elements, in the same method. Most of those were relaxed by a learned potential and then loosely by DFT, which in a few left the potential's cell as it was.", "In our tests the cohesive energies of Th to Cm missed by up to 1 eV per atom.", "The density takes Pu's mass number as 244.", "The density takes Cm's mass number as 247.", "A label such as O1 counts that element's sites, in the structure's order.", "Our list of phases has no other structure of this formula, so none was compared.", "Nearly all the compounds of Cm from which the hull is built are copies of like elements' compounds, so a missing competing phase is likelier than usual.", "A partly filled 5f shell has several states in r²SCAN, and a calculation can end in one that is up to 0.1 eV per atom above the lowest, with another gap and another ranking of the magnetic orders.", "The moments on plutonium are the spins alone, without the orbital moment, which opposes the spin and is usually as large or larger. The real moments on plutonium, and their order, may be quite different, or they may vanish. With five 5f electrons plutonium's real moment is about 1 μB at most, and with six it is zero, so a larger spin here doesn't mean a larger real moment.", "r²SCAN can choose the wrong magnetic order, or give one to a crystal that really has none."], "values": {"formation_energy_eV_per_atom": -3.446, "energy_above_hull_meV_per_atom": 5, "cohesive_energy_eV_per_atom": 6.57, "band_gap_eV": 0.58, "gap_is_direct": false, "least_direct_gap_eV": 0.73, "density_g_per_cm3": 10.08, "volume_Å3_per_atom": 10.56, "magnetic_order": "ferrimagnetic", "kind_of_order_is_decided_in_this_method": true, "net_moment_μB_per_formula_unit": 2.0, "formation_energy_with_spin_orbit_eV_per_atom": -3.424, "band_gap_with_spin_orbit_eV": 0.54, "dimensions_of_bonding": 3, "is_polar": true, "nearest_neighbours_Å": {"Al–O": 1.89, "Cm–O": 2.39, "Pu–O": 2.4}, "neighbours": {"Al": "6 O (4 at 1.89 and 2 at 1.90 Å) [AlO₆ octahedron]", "Pu": "12 O at 2.40 to 2.94 Å [distorted PuO₁₂ cuboctahedron]", "Cm": "12 O at 2.39 to 2.95 Å [distorted CmO₁₂ cuboctahedron]", "O1": "2 Al at 1.89 Å (161° apart), 2 Pu at 2.40 and 2.94 Å and 2 Cm at 2.52 and 2.82 Å", "O2": "2 Al at 1.89 Å (160° apart), 2 Cm at 2.39 and 2.95 Å and 2 Pu at 2.54 and 2.80 Å", "O3": "2 Al at 1.89 Å (161° apart), 2 Cm at 2.44 and 2.90 Å and 2 Pu at 2.46 and 2.88 Å", "O4": "2 Al at 1.90 Å (172° apart), 2 Cm at 2.53 and 2.75 Å and 2 Pu at 2.55 and 2.73 Å"}, "shortest_distances_of_other_pairs_Å": {"Al–Cm": 3.23, "Al–Pu": 3.24, "Pu–Cm": 3.7, "Al–Al": 3.73}, "lowest_mixture_of_other_formulas": [{"formula": "AlCmO3", "space_group": "R-3c", "share_of_atoms": 0.5, "formation_energy_eV_per_atom": -3.473, "structure_is_by_analogy": true}, {"formula": "AlPuO3", "space_group": "Pnma", "share_of_atoms": 0.5, "formation_energy_eV_per_atom": -3.429, "structure_is_by_analogy": true}], "energy_above_that_mixture_meV_per_atom": 5}, "structure": {"cell": {"a": 7.466, "b": 7.461, "c": 5.306, "beta": 134.39}, "sites": [["Al", "4b", 0, 0.2499, 0], ["Pu", "2a", 0.002, 0, 0.5011], ["Cm", "2a", 0.4962, 0, 0.4983], ["O", "2a", 0.5537, 0, 0.0264], ["O", "2a", 0.9428, 0, 0.9675], ["O", "4b", 0.2519, 0.2088, 1.0034], ["O", "4b", 0.251, 0.2333, 0.5001]], "relaxed_in": "r²SCAN", "before_relaxation": {"source": "a guess, made by putting other elements into another crystal's structure, with its cell estimated from like compounds, by learned potentials and a fit to DFT's volumes", "space_group": "Cm", "cell": {"a": 7.479, "b": 7.47, "c": 5.289, "beta": 134.63}, "sites": [["Al", "4b", 0, 0.2499, 0], ["Pu", "2a", 0.0042, 0, 0.504], ["Cm", "2a", 0.4948, 0, 0.4964], ["O", "2a", 0.5602, 0, 0.0476], ["O", "2a", 0.941, 0, 0.9522], ["O", "4b", 0.2501, 0.2126, 0.9997], ["O", "4b", 0.25, 0.2238, 0.5001]]}}, "notes_on_the_results": {"notes": ["Through its 6 O, Al shares faces with 4 Pu and 4 Cm, and corners with 6 Al (Al–O–Al 160 to 172°). Through its 12 O, Pu shares faces with 8 Al and 6 Cm, and corners with 12 Pu. Through its 12 O, Cm shares faces with 8 Al and 6 Pu, and corners with 12 Cm.", "The formation energy is relative to fcc Al, distorted δ-Pu (not its usual form, antiferromagnetic in r²SCAN, unlike the real metal), antiferromagnetic distorted double hcp Cm and O₂ molecules.", "The relaxed crystal is itself among the listed phases, one built by analogy with a form of CeNdAl₂O₆.", "Plutonium and curium have no stable isotopes, so this crystal is radioactive.", "The band gap is indirect, from Γ to the zone-boundary point k = (1, 0, −0.5). Both edges of the gap belong to the minority spin. The least direct gap within one spin lies at the zone-boundary point k = (1, 0, −0.5). r²SCAN puts the filled 5f levels of plutonium too high and the empty ones too low, so the real gap may be much wider than r²SCAN's, as it was by 1.5 to 2 eV in our tests of three dioxides. Here k is in the reciprocal axes of the conventional cell.", "Spin–orbit coupling changes the gap by at most a third, and on average narrows the direct gaps by under a third of the least one, so the bands are taken not to be inverted by it."]}, "run_times": {"relaxation_and_ground_state": ["r²SCAN single point, 11 runs (spin-polarised): from 37 s (20 atoms, 64 k-points, light settings) to 63 s (10 atoms, 96 k-points) on 4 vCPUs (Intel Xeon), summing to 8.3 min.", "r²SCAN single point, 5 runs (spin-polarised): from 14 s (20 atoms, 64 k-points, light settings) to 86 s (10 atoms, 384 k-points) on 16 vCPUs, summing to 2.5 min.", "r²SCAN relaxation, 3 runs (10 atoms, spin-polarised): from 69 s (7×7×7 k-mesh, 2 steps) to 2.8 min (192 k-points, 13 steps) on 16 vCPUs (Intel Xeon), summing to 6.3 min.", "r²SCAN single point with band energies, 2 runs (10 atoms, 7×7×7 k-mesh, spin-polarised): 55 s (bands at 283 k-points) and 60 s (bands at 15 k-points) on 16 vCPUs (Intel Xeon).", "r²SCAN single point with band energies (10 atoms, 5×5×5 k-mesh, bands at 16 k-points, spin-polarised): 62 s on 4 vCPUs (Intel Xeon).", "r²SCAN+SOC single point with band energies, 2 runs (10 atoms, 5×5×5 k-mesh): 3.0 min (bands at 16 k-points) and 3.6 min (with a search for the band edges over many further k-points) on 16 vCPUs (Intel Xeon).", "Together these used 5.3 vCPU-hours."]}}